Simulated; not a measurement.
{"formula": "Sc6Ir2O", "space_group": "P2_1/c", "property": "orbital make-up of the electronic states", "method": {"name": "r²SCAN, with Löwdin's projections of the states", "program": "our DFT code", "known_error": "In our tests on 61 crystals, our DFT code and VASP agreed within 0.05 eV on a centre and 1 point on a share nine times in ten, but another choice of orbitals often changes a share by 10 to 60% of itself, and typically moves a centre by 0.1 eV, or by 0.3 for an early metal's d and 0.7 for a metal's p."}, "notes": ["Our DFT code projects the states on free atoms' orbitals, made orthogonal by Löwdin's method, and our own script averages over energy, so counts and shares are approximate.", "A shell's centre is the mean energy of the middle 80% of its filled states, over all its element's atoms, and its marks are the means around their 10% and 90% points. Its count includes its share of the bonds, so a formally empty shell has one too.", "What a shell has below the lowest energy that is counted, as in the 2s bands of N, O and F, is left out, so its count can be short.", "Energies are from the Fermi level, and states are counted down to −12 eV. A shell may have gaps between its marks, so its centre is a mean and needn't be a level. Weight in a distant band can pull a mark far out, and the centre too.", "Densities of states are of both spins, and are converged to about 5%, except beside narrow peaks and in dips. Those at the Fermi level are averaged over about 0.1 eV, so beside a steep edge they take in its tail.", "The rest of the states lies in shells that aren't named, such as most elements' outer s, or in no orbital, as between the atoms. Most metals' empty p shells aren't projected on, so their neighbours' counts and shares take in part of that weight.", "The d shell of Sc is wide enough to take in part of the neighbours' states, so its weight in the filled states and at the Fermi level can be too high.", "These states are calculated without spin–orbit coupling, which would split Ir 5d."], "structure": {"cell": {"a": 6.105, "b": 6.496, "c": 10.368, "beta": 125.57}, "sites": [["Sc", "4e", 0.1594, 0.0332, 0.2503], ["Sc", "4e", 0.2349, 0.6932, 0.0508], ["Sc", "4e", 0.3563, 0.1815, 0.05], ["Ir", "4e", 0.2694, 0.0791, 0.7519], ["O", "2a", 0, 0, 0]], "relaxed_in": "r²SCAN", "starting_structure": "a calculated one from the Alexandria database"}, "values": {"filled_shells": {"Sc 3d": {"electrons_per_atom": 1.8, "centre_eV": -2.06, "lower_mark_eV": -4.9, "upper_mark_eV": -0.3}, "Ir 5d": {"electrons_per_atom": 8.1, "centre_eV": -3.03, "lower_mark_eV": -3.6, "upper_mark_eV": -2.3}, "O 2p": {"electrons_per_atom": 5.0, "centre_eV": -6.57, "lower_mark_eV": -6.8, "upper_mark_eV": -5.2}}, "states_at_the_fermi_level_per_eV_per_atom": 0.72, "mean_states_per_eV_per_atom_in_ranges_from_the_fermi_level": {"−1.5 to 0 eV": 0.54, "−0.3 to 0 eV": 0.63, "0 to 0.3 eV": 0.9, "0 to 1.5 eV": 0.97}, "shares_at_the_fermi_level_percent": {"Sc 3d": 72, "Ir 5d": 7, "the rest": 20}, "states_at_the_fermi_level_per_eV_per_atom_of_its_element": {"Sc 3d": 0.79, "Ir 5d": 0.22, "O 2p": 0.027}}, "ground_state": {"method": "r²SCAN", "program": "our DFT code", "energy_above_hull_meV_per_atom": 35, "magnetic_order": "none"}, "notes_on_the_results": {"notes": ["Within 1.5 eV of the Fermi level the density of states, per eV and atom and averaged over about 0.1 eV, is highest (1.62) at the upper end of that range. Within 1.5 eV of the Fermi level it is lowest (0.38) at −1.45 eV."]}, "run_times": {"this_property": ["Our DFT code, r²SCAN single point with density of states (18 atoms, 180 k-points, 880-point k-mesh for the density of states): 79 s on 16 vCPUs (AMD EPYC)."]}}